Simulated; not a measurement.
{"formula": "CuSe", "space_group": "P6_3/mmc", "property": "relaxed structure and ground state", "method": {"name": "r²SCANh", "program": "dft", "in_general": "The crystal is relaxed with density functional theory in a plane-wave PAW code, using r²SCANh, a hybrid of r²SCAN with a tenth of exact exchange, with spin. DFT starts from a learned potential's guess (PET-MAD or PET-OMat) where that lies near the starting structure, and from the starting structure too where the guess goes far. A few collinear magnetic orders are tried wherever a moment survives, and the relaxation keeps the starting symmetry unless such an order lowers it. All this is at 0 K, for perfectly ordered crystals, without zero-point energy, spin–orbit coupling, a Hubbard U or long-range dispersion forces. Here r²SCAN relaxes each crystal first and searches its magnetic orders. r²SCANh then relaxes it again on a coarser k-mesh, and its energy is corrected to the usual mesh by the change that r²SCAN shows between the two. That leaves an error of about 2 meV per atom in an insulator, and up to 20 in a metal. Where both functionals give a crystal no moments and a gap of over 0.15 eV, and r²SCAN shows that the coarser mesh displaces its structure, that is corrected in the same way."}, "notes": ["r²SCANh began from r²SCAN's result, and ran on a coarser k-mesh. Its energy is corrected to the usual mesh by the change that r²SCAN shows between the two, which in a metal leaves it uncertain by 5 to 20 meV per atom."], "values": {"volume_Å3_per_atom": 19.87, "density_g_per_cm3": 5.95, "formation_energy_eV_per_atom": -0.211, "band_gap_eV": 0.0, "magnetic_order": "none"}, "structure": {"cell": {"a": 3.99, "c": 17.298}, "sites": [["Cu", "2c", "1/3", "2/3", 0.25], ["Cu", "4f", "1/3", "2/3", 0.6079], ["Se", "2d", "1/3", "2/3", 0.75], ["Se", "4e", 0, 0, 0.0685]], "relaxed_in": "r²SCANh", "starting_structure": "a calculated one from the Materials Project", "before_relaxation": {"space_group": "P6_3/mmc", "cell": {"a": 4.021, "c": 17.485}, "sites": [["Cu", "2c", "1/3", "2/3", 0.25], ["Cu", "4f", "1/3", "2/3", 0.6077], ["Se", "2d", "1/3", "2/3", 0.75], ["Se", "4e", 0, 0, 0.0695]]}}, "notes_on_the_results": {"notes": ["Relaxed CuSe: space group P6_3/mmc, 12 atoms in the primitive cell, 19.87 Å³ per atom, 5.95 g/cm³", "Neighbours: Cu1 has 3 Se at 2.30 Å [CuSe₃ trigonal plane]. Cu2 has 4 Se (3 at 2.40 and 1 at 2.46 Å) [CuSe₄ tetrahedron]. Se1 has 5 Cu (3 at 2.30 and 2 at 2.46 Å). Se2 has 1 Se at 2.37 Å and 3 Cu at 2.40 Å. The shortest Cu–Cu distance is 3.37 Å.", "Formation energy: −0.211 eV per atom, from fcc Cu (space group Fm-3m) and trigonal Se (space group P3_121).", "Magnetism: no moments. No lower state with moments came from a search in r²SCAN, or from a start with high spins in r²SCANh.", "r²SCAN had relaxed the crystal to 19.88 Å³ per atom.", "Band gap (r²SCANh): none, so it is a metal."]}, "run_times": {"this_calculation": ["r²SCAN single point, 7 runs (12 atoms): from 14 s (98 k-points) to 64 s (162 k-points, spin-polarised, light settings) on 4 vCPUs (Intel Xeon), summing to 4.1 min.", "r²SCAN relaxation (12 atoms, 300 k-points, 4 steps): 37 s on 4 vCPUs (AMD EPYC 9R45).", "r²SCAN relaxation (12 atoms, 441 k-points, 4 steps): 43 s on 16 vCPUs (Intel Xeon).", "r²SCANh single point, 2 runs (12 atoms, 98 k-points): 65 s to 1.7 min each on 16 vCPUs.", "r²SCANh single point, 2 runs (12 atoms, 98 k-points, spin-polarised): 2.9 to 4.1 min each on 32 vCPUs (Intel Xeon).", "PBEsol+U single point (12 atoms, 16 k-points, spin-polarised): 17 s on 4 vCPUs (Intel Xeon).", "r²SCANh relaxation (12 atoms, 98 k-points, 5 steps): 4.2 min on 16 vCPUs (AMD EPYC).", "Together these used 6.1 vCPU-hours."]}}